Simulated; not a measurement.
{"material": "A free film of tetragonal (P4₂/nmc) HfO2 with (101) faces, 6 layers of cations thick, at its crystal's own lattice, bare, doped with 1 × (2 Nd for Hf and 1 O vacancy) in the cell", "series": ["A free film of tetragonal (P4₂/nmc) HfO2 with (101) faces, 6 layers of cations thick, at its crystal's own lattice, bare, doped with 1 × (a dopant's neutral group) in the cell. What changes is the dopant.", "A free film of HfO2, 6 layers of cations thick, with 4 in each, at its crystal's own lattice, doped with 1 × (2 Nd for Hf and 1 O vacancy) in the cell. What changes is the phase and its face.", "A free film of a compound in the phase tetragonal (P4₂/nmc) with (101) faces, 6 layers of cations thick, at its crystal's own lattice, bare, doped with 1 × (2 Nd for the host's cation and 1 O vacancy) in the cell. What changes is the compound."], "method": "Plane-wave PAW DFT in VASP 6.6.1, with static nuclei and a 600 eV cutoff, on a neutral periodic film of Hf22Nd2O47 with 14 Å of vacuum and a dipole correction. It was cut from the crystal's r²SCAN+rVV10 structure (indexed on a cell of 3.565, 3.565 and 5.157 Å at 90.0°, 90.0° and 90.0°), with a face of 7.131 × 7.212 Å at 60.4°. The 4f shell of Nd is held in the core. Energies are on a 1×2 k-mesh that is shifted off Γ. Levels are on a 2×2 one with Γ, which can miss a band's edge, and so are HSE06's energies, as differences from r²SCAN+rVV10's. One-shot HSE06 is HSE06's energy and levels on r²SCAN+rVV10's orbitals, without self-consistency. There is no vibrational energy, substrate or electrode. The cell has 24 cation sites, 4 in each layer, so the dopants aren't dilute. At each depth the learned potential PET-MAD, with an electrostatic term of ours, searched their sites and surroundings, from the undoped film's r²SCAN+rVV10 structure. The dopants stay in the named layers of cations, or for an anion beside them, and anything that only balances their charge may lie about a layer further. The middle is only 2 layers under a face's, so it isn't the bulk. It is both central layers, which dopants may share, so the sign of the vacuum's step there can depend on which the search took. r²SCAN+rVV10 relaxed the lowest few, with every atom free and steps from PET-MAD, and the other functionals' values are single points on the lowest that keeps the phase, or failing that the lowest. For the solution energy the undoped film takes up 2 cations of hexagonal Nd2O3 and gives off 2 cations of monoclinic HfO2. By our own mark, a doped film keeps its phase if the bonds of the half of its cations that lie furthest from the dopants are, as vectors, within 0.16 Å of the undoped film's on average.", "known_errors": ["r²SCAN+rVV10's segregation energies, against 4 estimated from annealed surfaces (Y in ZrO2 and Al2O3, Ca in MgO and Mg in Al2O3): 143% off on average (our mark is 50%), and 3 are too large in size; 4 of 4 have the right sign. This missed our marks. Their trends across dopants, and the solution energies, are unchecked.", "The crystals' ionisation energies in HSE06, one-shot or self-consistent, against 9 from photoemission on oxides and GaN: 7% off on average (our mark is 10%), and 3 are too large in size; the changes between them are 71% off (mark 50%), and 24 of 27 go the right way. This missed our marks.", "A search with twice the effort, from another seed, found a lower form, by over 0.05 eV a cell, in 3 of 35 of the dopants' depths that keep their phase. The largest gain was 1.05 eV a cell, or 70% of their mean solution energy.", "In PBEsol, Quantum ESPRESSO's energies for each area differ from VASP's by 1.1% on average, in 82 of our bare films.", "On average over the 348 of our bare HfO2 films that had both, one-shot HSE06 differs from self-consistent HSE06 by 0.3% in the energy for each area, +0.05 eV (+0.6%) in the ionisation energy and +0.13 eV (+2.5%) in the gap.", "Another code, our DFT code, with its own PAW files, puts the polar, antipolar and tetragonal crystals' r²SCAN+rVV10 energies over the monoclinic's within 2.1 meV per cation of VASP's, and within 3.5%.", "A dopant's own empty level may be further off. One-shot gaps are wider than self-consistent ones by 10% in TiO2, 32% in CeO2, and within 5% of them in our other compounds that had both.", "A doped film often has several nearly tied forms, and which is lowest can change the vacuum's step by 1 eV, or as much as its whole size."], "doubts": ["Some of these results are doubtful; see the notes after them."], "thickness_at_the_crystal's_density_nm": 1.76, "segregation_energy_eV_per_Nd": {"about": "The film's energy with the dopants there, over that with them in its middle.", "in the top layer": {"r²SCAN+rVV10": -0.461, "r²SCAN": -0.367, "PBEsol": -0.398, "LDA": -0.546, "one-shot HSE06": -0.306, "methods_agree_on_the_sign": "yes"}, "in the second layer": {"r²SCAN+rVV10": 0.09, "r²SCAN": 0.143, "PBEsol": 0.035, "LDA": -0.049, "one-shot HSE06": 0.152, "methods_agree_on_the_sign": "no"}}, "about_the_edges": "Against the vacuum beside each face. The film's own edges are its last filled and first empty levels, wherever in the film they lie.", "the_undoped_film's_own_edges_eV": {"r²SCAN+rVV10": {"top": {"ionisation_energy": 7.16, "electron_affinity": 2.4}, "bottom": {"ionisation_energy": 7.15, "electron_affinity": 2.4}, "gap": 4.76}, "one-shot HSE06": {"top": {"ionisation_energy": 7.91, "electron_affinity": 1.93}, "bottom": {"ionisation_energy": 7.9, "electron_affinity": 1.93}, "gap": 5.97}}, "about_the_sites": "Coordinations are Hoppe's effective ones, with their weighted bond lengths, and charges are Bader's. A vacancy's place is the undoped film's O site that is left over when the others are paired with the doped film's anions. Those often move so that two or more sites share the vacancy, and another of them, a few Å away, could then as well have been given.", "with_the_dopants": {"in the top layer": {"search": "PET-MAD relaxed 804 starts, of which 377 left the phase, and r²SCAN+rVV10 relaxed 4. Of PET-MAD's starts, 8 came from the forms that like dopants or hosts take. The others ended -0.71 (out of the phase), -0.71 (out of the phase) and -0.71 (out of the phase) eV from this one.", "r²SCAN+rVV10_change_in_the_bonds_far_from_them_A": 0.02, "that_change_in_each_layer_from_the_top_A": [0.44, 0.43, 0.11, 0.04, 0.01, 0.01], "solution_energy_eV_per_Nd": {"r²SCAN+rVV10": -1.079, "r²SCAN": -1.092, "PBEsol": -1.036, "LDA": -1.112, "one-shot HSE06": -1.164, "methods_agree_on_the_sign": "yes"}, "change_from_the_undoped_film_in_the_top's_vacuum_over_the_bottom's_eV": {"r²SCAN+rVV10": -0.31, "r²SCAN": -0.31, "PBEsol": -0.33, "LDA": -0.35}, "the_film's_own_edges_eV": {"r²SCAN+rVV10": {"top": {"ionisation_energy": 6.85, "electron_affinity": 2.29}, "bottom": {"ionisation_energy": 7.16, "electron_affinity": 2.6}, "gap": 4.56}, "one-shot HSE06": {"top": {"ionisation_energy": 7.6, "electron_affinity": 1.85}, "bottom": {"ionisation_energy": 7.91, "electron_affinity": 2.16}, "gap": 5.75}}, "r²SCAN+rVV10_sites": [{"what": "Nd", "depth_under_the_top_layer_A": 0.0, "coordination": 6.4, "bond_A": 2.394, "bader_charge_e": 2.17}, {"what": "Nd", "depth_under_the_top_layer_A": 0.0, "distances_to_those_before_A": [3.53], "coordination": 6.5, "bond_A": 2.404, "bader_charge_e": 2.17}, {"what": "O vacancy", "depth_under_the_top_layer_A": 2.17, "distances_to_those_before_A": [4.11, 4.08]}]}, "in the second layer": {"search": "PET-MAD relaxed 806 starts, of which 237 left the phase, and r²SCAN+rVV10 relaxed 4. Of PET-MAD's starts, 10 came from the forms that like dopants or hosts take. The others ended -0.19 (out of the phase), +0.00 and +0.06 eV from this one.", "r²SCAN+rVV10_change_in_the_bonds_far_from_them_A": 0.05, "that_change_in_each_layer_from_the_top_A": [0.52, 0.39, 0.16, 0.07, 0.04, 0.02], "solution_energy_eV_per_Nd": {"r²SCAN+rVV10": -0.528, "r²SCAN": -0.582, "PBEsol": -0.604, "LDA": -0.615, "one-shot HSE06": -0.706, "methods_agree_on_the_sign": "yes"}, "change_from_the_undoped_film_in_the_top's_vacuum_over_the_bottom's_eV": {"r²SCAN+rVV10": -1.35, "r²SCAN": -1.35, "PBEsol": -1.24, "LDA": -1.23}, "the_film's_own_edges_eV": {"r²SCAN+rVV10": {"top": {"ionisation_energy": 5.8, "electron_affinity": 2.01}, "bottom": {"ionisation_energy": 7.15, "electron_affinity": 3.36}, "gap": 3.8}, "one-shot HSE06": {"top": {"ionisation_energy": 6.55, "electron_affinity": 1.74}, "bottom": {"ionisation_energy": 7.9, "electron_affinity": 3.09}, "gap": 4.82}}, "r²SCAN+rVV10_sites": [{"what": "Nd", "depth_under_the_top_layer_A": 3.03, "coordination": 7.7, "bond_A": 2.398, "bader_charge_e": 2.17}, {"what": "Nd", "depth_under_the_top_layer_A": 3.08, "distances_to_those_before_A": [3.57], "coordination": 7.7, "bond_A": 2.383, "bader_charge_e": 2.16}, {"what": "O vacancy", "depth_under_the_top_layer_A": 0.88, "distances_to_those_before_A": [4.0, 4.18]}]}, "in the middle": {"search": "PET-MAD relaxed 396 starts, of which 375 left the phase, and r²SCAN+rVV10 relaxed 2. Of PET-MAD's starts, 12 came from the forms that like dopants or hosts take. None kept it in PET-MAD's first search, so one of DFT's starts had the dopants simply put in the undoped film. The others ended +0.72 (out of the phase) eV from this one.", "r²SCAN+rVV10_change_in_the_bonds_far_from_them_A": 0.51, "that_change_in_each_layer_from_the_top_A": [0.5, 0.48, 0.47, 0.57, 0.58, 0.55], "solution_energy_eV_per_Nd": {"r²SCAN+rVV10": -0.618, "r²SCAN": -0.725, "PBEsol": -0.638, "LDA": -0.566, "one-shot HSE06": -0.858, "methods_agree_on_the_sign": "yes"}, "change_from_the_undoped_film_in_the_top's_vacuum_over_the_bottom's_eV": {"r²SCAN+rVV10": -0.46, "r²SCAN": -0.46, "PBEsol": -0.41, "LDA": -0.41}, "the_film's_own_edges_eV": {"r²SCAN+rVV10": {"top": {"ionisation_energy": 6.43, "electron_affinity": 2.13}, "bottom": {"ionisation_energy": 6.89, "electron_affinity": 2.59}, "gap": 4.3}, "one-shot HSE06": {"top": {"ionisation_energy": 7.18, "electron_affinity": 1.71}, "bottom": {"ionisation_energy": 7.64, "electron_affinity": 2.17}, "gap": 5.47}}, "r²SCAN+rVV10_sites": [{"what": "Nd", "depth_under_the_top_layer_A": 9.1, "coordination": 7.8, "bond_A": 2.433, "bader_charge_e": 2.18}, {"what": "Nd", "depth_under_the_top_layer_A": 6.13, "distances_to_those_before_A": [3.65], "coordination": 7.5, "bond_A": 2.394, "bader_charge_e": 2.18}, {"what": "O vacancy", "depth_under_the_top_layer_A": 9.57, "distances_to_those_before_A": [4.12, 4.02]}]}}, "r²SCAN+rVV10_structure_with_the_dopants_in_the_top_layer": {"cell_A": [[7.131, 0.0, 0.0], [3.565, 6.269, 0.0], [0.0, 0.0, 30.5]], "fractional_positions": {"O": "0.6073 0.2897 0.7708; 0.6403 0.7264 0.7668; 0.1300 0.7157 0.7639; 0.0963 0.3052 0.7572; 0.7879 0.9157 0.7098; 0.3168 0.8712 0.7032; 0.7351 0.4547 0.7023; 0.3483 0.4395 0.6992; 0.9633 0.5881 0.6638; 0.9503 0.0815 0.6565; 0.4712 0.0805 0.6546; 0.1192 0.2620 0.6166; 0.6145 0.7241 0.6151; 0.5852 0.3401 0.6147; 0.1670 0.7266 0.6145; 0.7766 0.9514 0.5755; 0.2823 0.9464 0.5673; 0.2950 0.3960 0.5613; 0.8147 0.3989 0.5607; 0.4499 0.6058 0.5248; 0.9389 0.6316 0.5222; 0.9662 0.0540 0.5155; 0.4880 0.0544 0.5151; 0.1138 0.2786 0.4756; 0.6149 0.2804 0.4753; 0.6412 0.7168 0.4680; 0.1488 0.7186 0.4675; 0.7844 0.9380 0.4288; 0.2818 0.9454 0.4279; 0.3109 0.3824 0.4193; 0.8145 0.3827 0.4191; 0.4512 0.6042 0.3799; 0.9518 0.6051 0.3799; 0.9793 0.0458 0.3721; 0.4821 0.0470 0.3718; 0.1202 0.2668 0.3317; 0.6196 0.2695 0.3312; 0.6471 0.7134 0.3238; 0.1470 0.7135 0.3237; 0.2886 0.9307 0.2857; 0.7875 0.9316 0.2854; 0.3158 0.3747 0.2783; 0.8171 0.3755 0.2781; 0.4573 0.5929 0.2353; 0.9566 0.5950 0.2350; 0.9806 0.0477 0.2293; 0.4786 0.0477 0.2292", "Hf": "0.4555 0.5828 0.7432; 0.9301 0.6068 0.7360; 0.8016 0.9012 0.6423; 0.8051 0.4120 0.6379; 0.2818 0.9406 0.6374; 0.2902 0.4106 0.6366; 0.6269 0.2544 0.5441; 0.6250 0.7516 0.5440; 0.1308 0.7522 0.5439; 0.1297 0.2469 0.5415; 0.9619 0.5840 0.4484; 0.4650 0.5777 0.4476; 0.4638 0.0829 0.4473; 0.9610 0.0828 0.4473; 0.3004 0.9071 0.3531; 0.8014 0.9051 0.3525; 0.2975 0.4120 0.3510; 0.7983 0.4122 0.3509; 0.6376 0.2332 0.2593; 0.1395 0.2293 0.2591; 0.6317 0.7450 0.2560; 0.1311 0.7448 0.2560", "Nd": "0.4520 0.1005 0.7395; 0.9526 0.0902 0.7395"}}, "notes_on_the_results": {"doubts": ["The film with the dopants in the top layer is only metastable. Another, in which the bonds far from them change by 0.49 Å, lies 0.71 eV a cell lower in r²SCAN+rVV10. No barrier towards the lower film was calculated, so this one may only rest on a shoulder on the way there.", "The film with the dopants in the second layer is only metastable. Another, in which the bonds far from them change by 0.48 Å, lies 0.19 eV a cell lower in r²SCAN+rVV10. No barrier towards the lower film was calculated, so this one may only rest on a shoulder on the way there.", "No film that was relaxed with the dopants in the middle keeps its phase: the bonds far from them change by 0.51 Å. So the values there, and the segregation energies that count from them, include that rearrangement of the film, and depend on the search.", "The undoped film may have such a lower form too, whether or not its own record has found one, so this doesn't show that the dopants cause it."]}, "run_times": ["a crystal's r²SCAN+rVV10 relaxation in VASP, with steps from PET-MAD, 2 runs (5 to 12 atoms): 235 to 264 s each on 8 vCPUs (AMD EPYC).", "a search of the faces with the learned potential PET-MAD, 2 runs (72 atoms): 217 to 561 s each on 16 vCPUs (AMD EPYC).", "a film's r²SCAN+rVV10 relaxation in VASP, with steps from PET-MAD, 15 runs (71 to 72 atoms): 848 to 3,048 s each on 16 vCPUs (AMD EPYC, Intel Xeon).", "a search of the dopants' sites with the learned potential PET-MAD, 12 runs (71 atoms): 334 to 799 s each on 32 vCPUs (AMD EPYC, Intel Xeon).", "a search of the dopants' sites with the learned potential PET-MAD, 6 runs (71 atoms): 107 to 189 s each on 8 vCPUs (AMD EPYC, Intel Xeon).", "a film's single points in VASP, in r²SCAN+rVV10, r²SCAN, PBEsol and the LDA, with Bader's charges by critic2, 4 runs (71 to 72 atoms): 1,483 to 1,844 s each on 16 vCPUs (AMD EPYC, Intel Xeon).", "a film's one-shot HSE06 single point in VASP, after one in r²SCAN+rVV10, 4 runs (71 to 72 atoms): 901 to 1,635 s each on 32 vCPUs (AMD EPYC, Intel Xeon).", "a crystal's single points in VASP, in r²SCAN+rVV10, r²SCAN, PBEsol and the LDA, with Bader's charges by critic2, 2 runs (5 to 12 atoms): 89 to 244 s each on 8 vCPUs (AMD EPYC).", "a crystal's one-shot HSE06 single point in VASP, after one in r²SCAN+rVV10, 3 runs (5 to 12 atoms): 54 to 234 s each on 8 vCPUs (AMD EPYC).", "a crystal's r²SCAN+rVV10 relaxation in VASP, with steps from PET-MAD (12 atoms): 473 s on 16 vCPUs (AMD EPYC).", "a crystal's single points in VASP, in r²SCAN+rVV10, r²SCAN, PBEsol and the LDA, with Bader's charges by critic2 (12 atoms): 176 s on 16 vCPUs (AMD EPYC)."]}